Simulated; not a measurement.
{"material": "SrHfO₃/La₀.₅Y₀.₅Sc₀.₅In₀.₅O₃ on PrScO₃(001)", "family": "junctions of perovskite oxides", "design": {"substrate": "PrScO3", "face": "001", "first": "SrHfO3", "second": "La0.5Y0.5Sc0.5In0.5O3"}, "junction": "SrHfO₃/La₀.₅Y₀.₅Sc₀.₅In₀.₅O₃ on PrScO₃(001)", "structure": "perovskite", "substrate": "PrScO₃", "face": "(001)", "method": {"program": "dft", "version": "0.2.0 for most permittivities and relaxations of superlattices", "settings": "PAW at 520 eV. Each layer is relaxed in r²SCAN as a strained bulk crystal. Its band edges are those of a dielectric-dependent hybrid, which is PBE0 with its share of exact exchange set once to the inverse of the layer's electronic permittivity in r²SCAN. r²SCAN adds the shifts from a finer k-mesh and from spin–orbit coupling. The potentials at the atoms of an r²SCAN superlattice line up the two layers, whose middles are held while the interfaces relax, and the barriers are the mean of its two interfaces'."}, "check_against_measurements": {"summary": "The barrier for holes was compared with five measured junctions (Schafranek et al., 2011; Treske et al., 2015; Baniecki et al., 2017; Kim et al., 2019; Hoffmann et al., 2026), which are too few for a verdict. Two of the five are photoemission values that their authors think 0.3 and 0.4 eV too small, and two more junctions were left out since laboratories disagree. Its mean error was 0.58 eV in a value, more than the measured values' mean size of 0.34 eV, and 0.43 eV in a change between two junctions, which beats predicting no change (0.73 eV) only through one of the five. Two barriers calculated as 1.1 eV were measured as 0.16 and 0.30 eV, and one calculated as −0.54 eV as 0.15 eV. HSE06, which hadn't been chosen beforehand, did better on the same five, with 0.37 eV in a value and 0.16 eV in a change. The barrier for electrons did worse than predicting no change, with a mean error of 1.2 eV on six junctions, whose values were derived from valence offsets and gaps, or from tunnelling fits that their authors call underestimates (Kim et al., 2017 and 2019; Cho et al., 2021). Alloys and the gaps are unchecked.", "properties": {"barrier for holes": {"bar": "missed, with too few cases, an error in a change of 0.43 eV, against a bar of 0.35 and 0.73 for predicting no change, and an error in a value of 0.58 eV, against a bar of 0.17", "least_change_taken_as_resolved": "0.75 eV"}}, "failed": {"barrier for electrons": "an error in a change of 0.83 eV, against a bar of 0.13 and 0.27 for predicting no change"}}, "warnings": "An alloy is one small ordered cell, the interfaces are undoped, and the atoms don't vibrate. Whether a layer could be grown, or would relax its strain, separate or take another structure, is untested. Each bulk layer keeps a centre of inversion, so a ferroelectric is calculated unpolarised. The superlattice's free planes can polarise. In five junctions with a titanate, barring their moves in the plane changed the r²SCAN line-up by up to 0.05 eV. Relaxed in the DFT code's r²SCAN, eleven alloys' lattice constants lay from 0.1% below to 0.8% above the interpolated ones, so an alloy's strains can be out by that much. Two B cations in equal amounts are in rock-salt order, whose gap may be far from a random alloy's. The layers share an AO plane at one interface and a BO₂ plane at the other, and the barriers are the mean of the two. Those planes leave no charge even where the cations' valences differ, so any electron gas is left out.", "definitions": "The barrier for electrons is the second layer's conduction edge less the first's, and that for holes is the first's valence edge less the second's. Of the four methods, the last is the result, and the only one that the check against measurements speaks of. The substrate only sets the lattice in the plane. Strain is positive under tension, against a lattice that in an alloy is interpolated linearly between calculated ones.", "barriers_from_the_first_layer_into_the_second_eV": {"r²SCAN": {"electrons": 0.64, "holes": -0.465}, "HSE06": {"electrons": 0.559, "holes": -0.507}, "dielectric-dependent hybrid": {"electrons": 0.477, "holes": -0.602}, "that hybrid with spin–orbit coupling": {"electrons": 0.54, "holes": -0.563}}, "calculated_alignment": "staggered (type II)", "layers": [{"material": "SrHfO₃", "is_an_ordered_model_of_an_alloy": false, "strains_along_the_cell_vectors_in_the_plane_percent": [-1.25, -1.25], "principal_strains_in_the_plane_percent": [-1.25, -1.25], "strain_along_the_growth_percent": 0.79, "mean_bonds_A": {"Hf–O": 2.073}, "mean_B_O_B_angles_degrees": {"in the plane": 156.0, "across the plane": 159.4}, "electronic_permittivity_r2scan": 4.09, "share_of_exact_exchange": 0.245, "orbitals_of_the_edges_r2scan": {"valence": {"O 2p": 0.978, "Hf 5p": 0.009, "Hf 4f": 0.01}, "conduction": {"O 2p": 0.024, "Hf 5d": 0.975}}, "gap_eV": {"r²SCAN": 4.689, "HSE06": 5.773, "dielectric-dependent hybrid": 6.473, "that hybrid with spin–orbit coupling": 6.371}, "structure_before_relaxing_A": {"symbols": ["O", "O", "O", "O", "O", "O", "O", "O", "O", "O", "O", "O", "Hf", "Hf", "Hf", "Hf", "Sr", "Sr", "Sr", "Sr"], "cell": [[5.708, 0.0, 0.0], [0.0, 5.708, 0.0], [0.0, 0.0, 8.235708]], "positions": [[1.2843, 1.5697, -0.205897], [4.1383, 1.2843, 0.205897], [1.5697, 4.4237, -0.205897], [4.4237, 4.1383, 0.205897], [0.285395, 0.0, 2.058927], [2.568605, 2.854, 2.058927], [1.2843, 1.5697, 4.323751], [4.1383, 1.2843, 3.911958], [1.5697, 4.4237, 4.323751], [4.4237, 4.1383, 3.911958], [-0.285395, 0.0, 6.176781], [3.139395, 2.854, 6.176781], [0.0, 0.0, 0.0], [2.854, 2.854, 0.0], [0.0, 0.0, 4.117854], [2.854, 2.854, 4.117854], [2.854, 0.0, 2.058927], [0.0, 2.854, 2.058927], [2.854, 0.0, 6.176781], [0.0, 2.854, 6.176781]]}, "structure_after_relaxing_A": {"symbols": ["O", "O", "O", "O", "O", "O", "O", "O", "O", "O", "O", "O", "Hf", "Hf", "Hf", "Hf", "Sr", "Sr", "Sr", "Sr"], "cell": [[5.708, 0.0, 0.0], [0.0, 5.708, 0.0], [0.0, 0.0, 8.238701]], "positions": [[1.195882, 1.658432, 7.960805], [4.049882, 1.195568, 0.277896], [1.658118, 4.512432, 7.960805], [4.512118, 4.049568, 0.277896], [0.364803, 0.0804, 2.059675], [2.489197, 2.9344, 2.059675], [1.195882, 1.658432, 4.397246], [4.049882, 1.195568, 3.841455], [1.658118, 4.512432, 4.397246], [4.512118, 4.049568, 3.841455], [5.343197, -0.0804, 6.179026], [3.218803, 2.7736, 6.179026], [0.0, 0.0, -0.0], [2.854, 2.854, -0.0], [0.0, 0.0, 4.119351], [2.854, 2.854, 4.119351], [2.878496, -0.150688, 2.059675], [-0.024496, 2.703312, 2.059675], [2.829504, 0.150688, 6.179026], [0.024496, 3.004688, 6.179026]]}}, {"material": "La₀.₅Y₀.₅Sc₀.₅In₀.₅O₃", "is_an_ordered_model_of_an_alloy": true, "strains_along_the_cell_vectors_in_the_plane_percent": [0.05, 0.05], "principal_strains_in_the_plane_percent": [0.05, 0.05], "strain_along_the_growth_percent": 0.3, "mean_bonds_A": {"In–O": 2.169, "Sc–O": 2.105}, "mean_B_O_B_angles_degrees": {"in the plane": 143.3, "across the plane": 139.5}, "electronic_permittivity_r2scan": 4.39, "share_of_exact_exchange": 0.228, "orbitals_of_the_edges_r2scan": {"valence": {"O 2p": 0.947, "In 4d": 0.016, "La 5p": 0.018, "La 5d": 0.008}, "conduction": {"O 2s": 0.029, "O 2p": 0.048, "In 5p": 0.043, "Sc 3d": 0.39, "La 5d": 0.154, "La 4f": 0.215, "Y 4d": 0.115}}, "gap_eV": {"r²SCAN": 4.864, "HSE06": 5.825, "dielectric-dependent hybrid": 6.349, "that hybrid with spin–orbit coupling": 6.348}, "structure_before_relaxing_A": {"symbols": ["O", "O", "O", "O", "O", "O", "O", "O", "O", "O", "O", "O", "In", "Sc", "Sc", "In", "La", "Y", "La", "Y"], "cell": [[5.708, 0.0, 0.0], [0.0, 5.708, 0.0], [0.0, 0.0, 8.066455]], "positions": [[1.2843, 1.5697, -0.201639], [4.1383, 1.2843, 0.201639], [1.5697, 4.4237, -0.201639], [4.4237, 4.1383, 0.201639], [0.285432, 0.0, 2.016614], [2.568568, 2.854, 2.016614], [1.2843, 1.5697, 4.234866], [4.1383, 1.2843, 3.831589], [1.5697, 4.4237, 4.234866], [4.4237, 4.1383, 3.831589], [-0.285432, 0.0, 6.049841], [3.139432, 2.854, 6.049841], [0.0, 0.0, 0.0], [2.854, 2.854, 0.0], [0.0, 0.0, 4.033228], [2.854, 2.854, 4.033228], [2.854, 0.0, 2.016614], [0.0, 2.854, 2.016614], [2.854, 0.0, 6.049841], [0.0, 2.854, 6.049841]]}, "structure_after_relaxing_A": {"symbols": ["O", "O", "O", "O", "O", "O", "O", "O", "O", "O", "O", "O", "In", "Sc", "Sc", "In", "La", "Y", "La", "Y"], "cell": [[5.708, 0.0, 0.0], [0.0, 5.708, 0.0], [-0.003775, 0.01268, 8.093274]], "positions": [[1.128801, 1.786201, 7.552598], [3.974243, 1.173087, 0.4964], [1.729982, 4.547593, 7.596874], [4.575424, 3.934479, 0.540676], [0.600716, 0.359425, 2.05876], [2.087125, 3.065859, 1.986515], [1.071603, 1.747049, 4.602499], [4.009515, 1.122151, 3.594999], [1.694711, 4.598529, 4.498275], [4.632623, 3.97363, 3.490775], [5.103509, -0.346745, 6.034514], [3.6171, 2.654821, 6.106759], [-0.0, 0.0, 0.0], [2.854, 2.854, 0.0], [-0.001887, 0.00634, 4.046637], [2.852113, 2.86034, 4.046637], [2.907144, -0.278235, 2.033276], [-0.10344, 2.559382, 2.015578], [2.797081, 0.290915, 6.059998], [0.099665, 3.161298, 6.077696]]}}], "superlattice": {"thicknesses_A": {"La₀.₅Y₀.₅Sc₀.₅In₀.₅O₃": 22.3, "SrHfO₃": 26.8}, "atoms_held": [1, 3, 6, 8, 11, 14, 17, 20, 23, 26, 29, 31, 34, 36, 39, 42, 45, 48, 51, 53, 56, 59, 63, 66, 70, 73, 76, 79, 82, 85, 89, 92, 95, 98, 102, 105, 108, 111, 115, 118], "structure_before_relaxing_A": {"symbols": ["O", "O", "O", "O", "O", "O", "O", "O", "O", "O", "O", "O", "O", "O", "O", "O", "O", "O", "O", "O", "O", "O", "O", "O", "O", "O", "O", "O", "O", "O", "O", "O", "O", "In", "In", "In", "Sc", "Sc", "Sc", "Sc", "Sc", "In", "In", "In", "La", "La", "La", "Y", "Y", "Y", "La", "La", "Y", "Y", "Y", "O", "O", "O", "O", "O", "O", "O", "O", "O", "O", "O", "O", "O", "O", "O", "O", "O", "O", "O", "O", "O", "O", "O", "O", "O", "O", "O", "O", "O", "O", "O", "O", "O", "O", "O", "O", "O", "O", "O", "Hf", "Hf", "Hf", "Hf", "Hf", "Hf", "Hf", "Hf", "Hf", "Hf", "Hf", "Hf", "Hf", "Sr", "Sr", "Sr", "Sr", "Sr", "Sr", "Sr", "Sr", "Sr", "Sr", "Sr", "Sr", "Sr"], "cell": [[5.708, 0.0, 0.0], [0.0, 5.708, 0.0], [-0.010381, 0.03487, 49.032282]], "positions": [[1.122195, 1.808391, 48.491606], [1.128801, 1.786201, 7.552598], [1.125026, 1.798881, 15.645872], [3.970468, 1.185767, 8.589674], [3.966693, 1.198447, 16.682948], [1.723376, 4.569783, 48.535882], [1.729982, 4.547593, 7.596874], [1.726207, 4.560273, 15.690148], [4.571649, 3.947159, 8.63395], [4.567874, 3.959839, 16.727224], [0.600716, 0.359425, 2.05876], [0.596941, 0.372105, 10.152034], [0.593166, 0.384785, 18.245308], [2.087125, 3.065859, 1.986515], [2.08335, 3.078539, 10.079789], [2.079575, 3.091219, 18.173063], [1.071603, 1.747049, 4.602499], [1.067828, 1.759729, 12.695773], [1.064053, 1.772409, 20.789047], [4.009515, 1.122151, 3.594999], [4.00574, 1.134831, 11.688273], [4.001965, 1.147511, 19.781547], [1.694711, 4.598529, 4.498275], [1.690936, 4.611209, 12.591549], [1.687161, 4.623889, 20.684823], [4.632623, 3.97363, 3.490775], [4.628848, 3.98631, 11.584049], [4.625073, 3.99899, 19.677323], [5.103509, 5.361255, 6.034514], [5.099734, 5.373935, 14.127788], [3.6171, 2.654821, 6.106759], [3.613325, 2.667501, 14.200033], [3.60955, 2.680181, 22.293307], [-0.0, 0.0, -0.0], [5.704225, 0.01268, 8.093274], [5.70045, 0.02536, 16.186548], [2.850225, 2.86668, 8.093274], [2.84645, 2.87936, 16.186548], [5.706113, 0.00634, 4.046637], [5.702338, 0.01902, 12.139911], [5.698563, 0.0317, 20.233185], [2.852113, 2.86034, 4.046637], [2.848338, 2.87302, 12.139911], [2.844563, 2.8857, 20.233185], [2.907144, 5.429765, 2.033276], [2.903369, 5.442445, 10.12655], [2.899594, 5.455125, 18.219824], [5.60456, 2.559382, 2.015578], [5.600785, 2.572062, 10.108852], [5.59701, 2.584742, 18.202126], [2.797081, 0.290915, 6.059998], [2.793306, 0.303595, 14.153272], [0.099665, 3.161298, 6.077696], [0.09589, 3.173978, 14.17097], [0.092115, 3.186658, 22.264244], [1.185501, 1.693302, 24.038283], [1.185501, 1.693302, 32.276984], [1.185501, 1.693302, 40.515685], [4.039501, 1.230438, 24.594075], [4.039501, 1.230438, 32.832776], [4.039501, 1.230438, 41.071477], [4.049882, 1.195568, 0.277896], [1.647737, 4.547302, 24.038283], [1.647737, 4.547302, 32.276984], [1.647737, 4.547302, 40.515685], [4.501737, 4.084438, 24.594075], [4.501737, 4.084438, 32.832776], [4.501737, 4.084438, 41.071477], [4.512118, 4.049568, 0.277896], [0.354422, 0.11527, 26.375854], [0.354422, 0.11527, 34.614555], [0.354422, 0.11527, 42.853256], [2.478816, 2.96927, 26.375854], [2.478816, 2.96927, 34.614555], [2.478816, 2.96927, 42.853256], [1.185501, 1.693302, 28.713425], [1.185501, 1.693302, 36.952126], [1.185501, 1.693302, 45.190827], [4.039501, 1.230438, 28.157634], [4.039501, 1.230438, 36.396335], [4.039501, 1.230438, 44.635036], [1.647737, 4.547302, 28.713425], [1.647737, 4.547302, 36.952126], [1.647737, 4.547302, 45.190827], [4.501737, 4.084438, 28.157634], [4.501737, 4.084438, 36.396335], [4.501737, 4.084438, 44.635036], [5.332816, 5.66247, 22.256504], [5.332816, 5.66247, 30.495205], [5.332816, 5.66247, 38.733906], [5.332816, 5.66247, 46.972607], [3.208422, 2.80847, 30.495205], [3.208422, 2.80847, 38.733906], [3.208422, 2.80847, 46.972607], [5.697619, 0.03487, 24.316179], [5.697619, 0.03487, 32.55488], [5.697619, 0.03487, 40.793581], [2.843619, 2.88887, 24.316179], [2.843619, 2.88887, 32.55488], [2.843619, 2.88887, 40.793581], [2.854, 2.854, -0.0], [5.697619, 0.03487, 28.43553], [5.697619, 0.03487, 36.674231], [5.697619, 0.03487, 44.912932], [2.843619, 2.88887, 28.43553], [2.843619, 2.88887, 36.674231], [2.843619, 2.88887, 44.912932], [2.868115, 5.592182, 26.375854], [2.868115, 5.592182, 34.614555], [2.868115, 5.592182, 42.853256], [5.673123, 2.738182, 26.375854], [5.673123, 2.738182, 34.614555], [5.673123, 2.738182, 42.853256], [2.819123, 0.185558, 22.256504], [2.819123, 0.185558, 30.495205], [2.819123, 0.185558, 38.733906], [2.819123, 0.185558, 46.972607], [0.014115, 3.039558, 30.495205], [0.014115, 3.039558, 38.733906], [0.014115, 3.039558, 46.972607]]}, "structure_after_relaxing_A": {"symbols": ["O", "O", "O", "O", "O", "O", "O", "O", "O", "O", "O", "O", "O", "O", "O", "O", "O", "O", "O", "O", "O", "O", "O", "O", "O", "O", "O", "O", "O", "O", "O", "O", "O", "In", "In", "In", "Sc", "Sc", "Sc", "Sc", "Sc", "In", "In", "In", "La", "La", "La", "Y", "Y", "Y", "La", "La", "Y", "Y", "Y", "O", "O", "O", "O", "O", "O", "O", "O", "O", "O", "O", "O", "O", "O", "O", "O", "O", "O", "O", "O", "O", "O", "O", "O", "O", "O", "O", "O", "O", "O", "O", "O", "O", "O", "O", "O", "O", "O", "O", "Hf", "Hf", "Hf", "Hf", "Hf", "Hf", "Hf", "Hf", "Hf", "Hf", "Hf", "Hf", "Hf", "Sr", "Sr", "Sr", "Sr", "Sr", "Sr", "Sr", "Sr", "Sr", "Sr", "Sr", "Sr", "Sr"], "cell": [[5.708, 0.0, 0.0], [0.0, 5.708, 0.0], [-0.010381, 0.03487, 49.032282]], "positions": [[1.122245, 1.825453, 48.727087], [1.128801, 1.786201, 7.552598], [1.126181, 1.788991, 15.637604], [3.970468, 1.185767, 8.589674], [3.95387, 1.189139, 16.692423], [1.831516, 4.668409, 48.742144], [1.729982, 4.547593, 7.596874], [1.715138, 4.553988, 15.687656], [4.571649, 3.947159, 8.63395], [4.553737, 3.963447, 16.777385], [0.580308, 0.343733, 2.086673], [0.596941, 0.372105, 10.152034], [0.581601, 0.381241, 18.262194], [2.131285, 3.049809, 2.00097], [2.08335, 3.078539, 10.079789], [2.066923, 3.088125, 18.175379], [1.087494, 1.753915, 4.604019], [1.067828, 1.759729, 12.695773], [1.008223, 1.791996, 20.759989], [4.020257, 1.137353, 3.599012], [4.00574, 1.134831, 11.688273], [3.991363, 1.161534, 19.79192], [1.707649, 4.607622, 4.492972], [1.690936, 4.611209, 12.591549], [1.592733, 4.55172, 20.707338], [4.640637, 3.979551, 3.472413], [4.628848, 3.98631, 11.584049], [4.601883, 3.993062, 19.773716], [5.103131, 5.358244, 6.037773], [5.099734, 5.373935, 14.127788], [3.627522, 2.657225, 6.114606], [3.613325, 2.667501, 14.200033], [3.5523, 2.780811, 22.333966], [0.019269, -0.013117, -0.006281], [5.704225, 0.01268, 8.093274], [5.694393, 0.024555, 16.198018], [2.850225, 2.86668, 8.093274], [2.836562, 2.875698, 16.198327], [5.703867, 0.005273, 4.051966], [5.702338, 0.01902, 12.139911], [5.699235, 0.044349, 20.255992], [2.875968, 2.875926, 4.066548], [2.848338, 2.87302, 12.139911], [2.802837, 2.867601, 20.245578], [2.890974, 5.471668, 2.035741], [2.903369, 5.442445, 10.12655], [2.892317, 5.453603, 18.241279], [5.618602, 2.540425, 1.997943], [5.600785, 2.572062, 10.108852], [5.581352, 2.585355, 18.261379], [2.797414, 0.295933, 6.064848], [2.793306, 0.303595, 14.153272], [0.109374, 3.161088, 6.081595], [0.09589, 3.173978, 14.17097], [0.072155, 3.225216, 22.172524], [1.098181, 1.784636, 23.831447], [1.185501, 1.693302, 32.276984], [1.183656, 1.692698, 40.50741], [3.990199, 1.226198, 24.649978], [4.039501, 1.230438, 32.832776], [4.036551, 1.233405, 41.066082], [4.032472, 1.262896, 0.510298], [1.570577, 4.509256, 23.928368], [1.647737, 4.547302, 32.276984], [1.643266, 4.54686, 40.510148], [4.452035, 4.134398, 24.694112], [4.501737, 4.084438, 32.832776], [4.49442, 4.087347, 41.068472], [4.554464, 3.959331, 0.509293], [0.396483, 0.160555, 26.347401], [0.354422, 0.11527, 34.614555], [0.353406, 0.122897, 42.845911], [2.442378, 2.959316, 26.356218], [2.478816, 2.96927, 34.614555], [2.462857, 2.967878, 42.846175], [1.193738, 1.694719, 28.724012], [1.185501, 1.693302, 36.952126], [1.186732, 1.691556, 45.19515], [4.056272, 1.251596, 28.145272], [4.039501, 1.230438, 36.396335], [4.035829, 1.248253, 44.607042], [1.644685, 4.549532, 28.700033], [1.647737, 4.547302, 36.952126], [1.630817, 4.542798, 45.178683], [4.487044, 4.110073, 28.129393], [4.501737, 4.084438, 36.396335], [4.479325, 4.096631, 44.597219], [5.198687, 5.452204, 22.30697], [5.337271, 5.662749, 30.48453], [5.332816, 5.66247, 38.733906], [5.268183, 5.625853, 46.932386], [3.208524, 2.817011, 30.486733], [3.208422, 2.80847, 38.733906], [3.231112, 2.798859, 46.9774], [5.657449, 0.075884, 24.281365], [5.697619, 0.03487, 32.55488], [5.695051, 0.035591, 40.795459], [2.864574, 2.913037, 24.289914], [2.843619, 2.88887, 32.55488], [2.838746, 2.889251, 40.789558], [2.803515, 2.864378, -0.022781], [5.706459, 0.044622, 28.418872], [5.697619, 0.03487, 36.674231], [5.678427, 0.042749, 44.915756], [2.839394, 2.889551, 28.421715], [2.843619, 2.88887, 36.674231], [2.835762, 2.899437, 44.894822], [2.883043, 5.578414, 26.402278], [2.868115, 5.592182, 34.614555], [2.859977, 5.595565, 42.840647], [5.662323, 2.753589, 26.373104], [5.673123, 2.738182, 34.614555], [5.664064, 2.738322, 42.843742], [2.788791, 0.271771, 22.233893], [2.820153, 0.184609, 30.493508], [2.819123, 0.185558, 38.733906], [2.797243, 0.219044, 46.909495], [0.014195, 3.0425, 30.495343], [0.014115, 3.039558, 38.733906], [0.001639, 3.071786, 46.943038]]}}, "run_times": ["r²SCAN relaxation of a strained layer in the DFT code, 4 runs (20 atoms): 77 to 203 s each on 16 vCPUs (Intel Xeon).", "r²SCAN bands and permittivity of a strained layer in the DFT code, 2 runs (20 atoms): 75 to 151 s each on 16 vCPUs (AMD EPYC, Intel Xeon).", "r²SCAN, HSE06, dielectric-dependent hybrid and spin–orbit levels of a strained layer in the DFT code, 2 runs (20 atoms): 172 to 291 s each on 16 vCPUs (AMD EPYC, Intel Xeon).", "r²SCAN relaxation of the superlattice (120 atoms): 256 s on 16 vCPUs (AMD EPYC)."]}